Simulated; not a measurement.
{"formula": "Li2GeF6", "space_group": "P321", "property": "Pockels effect", "method": {"name": "r²SCAN perturbation theory for χ⁽²⁾, the Raman tensors, the Born charges and the vibrations at Γ, in a clamped cell at 0 K and at low optical frequency", "program": "The DFT code, with our own scripts for combining those by Veithen, Gonze and Ghosez's formula", "known_error": "In our tests on ten bulk crystals with gaps over 1.5 eV in r²SCAN, a main entry was typically 16% from the measured one and 0.6 to 1.3 times it, but three or four times off against films of AlN and GaN, and other entries were rougher."}, "notes": ["r is in Voigt's notation, with x along a and z along c. Symmetry gives the entries that aren't listed, and all change sign in the inverted crystal.", "Each largest value is over all polarisations of the light and directions of the field. The field's sense, which isn't given, is the one that makes r positive, and its parts' signs follow that.", "A field E changes the refractive index n by −n³rE/2.", "A direction in square brackets is a lattice vector's.", "The remaining notes are on the crystal's structure and ground state.", "The gap of a halide in r²SCAN is typically 25 to 35% too narrow, by our tests."], "structure": {"cell": {"a": 8.371, "c": 4.566}, "sites": [["Li", "3e", 0.3664, 0, 0], ["Li", "3f", 0.7012, 0, 0.5], ["Ge", "1a", 0, 0, 0], ["Ge", "2d", "1/3", "2/3", 0.4908], ["F", "6g", 0.0968, 0.2053, 0.2216], ["F", "6g", 0.1288, 0.5788, 0.2676], ["F", "6g", 0.2235, 0.4611, 0.7132]], "relaxed_in": "r²SCAN", "starting_structure": "a measured one from the Crystallography Open Database"}, "values": {"largest_r_pm_per_V": 0.15, "largest_n3r_pm_per_V": 0.43, "largest_n3r_over_the_permittivity_along_the_field_pm_per_V": 0.07, "of_the_largest_r": {"light_polarised": "at θ = 62° from z and φ = −30° from x", "field": "along [110]", "electrons_part_pm_per_V": 0.01, "ions_part_pm_per_V": 0.14, "clamped_permittivity_along_the_field": 6.4, "vibrations_that_give_most": [{"frequency_cm-1": 351, "part_pm_per_V": -0.23, "kinetic_energy": "57% on F and 39% on Li"}, {"frequency_cm-1": 246, "part_pm_per_V": 0.18, "kinetic_energy": "77% on F and 22% on Li"}, {"frequency_cm-1": 322, "part_pm_per_V": 0.15, "kinetic_energy": "82% on F and 13% on Ge"}]}, "r_pm_per_V": {"r11": 0.1, "r41": -0.08}, "electrons_parts_pm_per_V": {"r11": 0.01, "r41": 0.0}, "ions_parts_pm_per_V": {"r11": 0.09, "r41": -0.08}, "refractive_indices_for_light_polarised": {"across c": 1.432, "along c": 1.419}}, "ground_state": {"method": "r²SCAN", "program": "dft", "energy_above_hull_meV_per_atom": 0, "magnetic_order": "none"}, "notes_on_the_results": {"notes": ["The electrons' response keeps r²SCAN's own gap, which is about 7.5 eV on its k-mesh, though a mesh can miss the band edges. The cell is clamped, as above its acoustic resonances, so the part that a piezoelectric strain adds is left out.", "The product n³r is largest for about the same light and field as r.", "The ratio of n³r to the clamped permittivity along the field is largest for about the same light and field as r."]}, "run_times": {"this_property": ["r²SCAN DFPT Raman tensors and χ⁽²⁾ with their ground state (27 atoms, 16 k-points, 45-point k-mesh for the density and further k-points of its own for the field's response): 5 s on one H100 GPU.", "r²SCAN DFPT Γ-point phonons, permittivity and Born charges with their ground state (27 atoms, 36 k-points, further k-points of its own for the field's response): 5 s on one H100 GPU.", "Together these used 10 s of an H100."]}}